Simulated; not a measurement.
{"conductor": "VSi2 (C40)", "space_group": "P6_222 (180)", "shape": "a free-standing (0001) film", "atoms_in_the_bare_cut's_repeat": "V4Si8", "nominal_thickness_nm_at_r²SCAN's_lattice": 0.84, "series": ["The (0001) films of VSi2 (C40)"], "about": "The ballistic conductance counts the channels that are open along the current, with the atoms at rest. It's the most that this perfect periodic structure could pass, with ideal contacts, and isn't a resistivity: a real line conducts far less once it's longer than a mean free path, and roughness can scatter its surface's states most.", "method": "Plane-wave PAW DFT in VASP, in r²SCAN, PBEsol and RPBE, at 450 eV, with the datasets Si and V_pv, about 15 Å of vacuum and no dipole correction. The structure is r²SCAN's, and in PBEsol and RPBE it's scaled evenly to that method's own bulk volume, without being relaxed again. The self-consistent run, which gives the work function, has a Gaussian smearing of 0.06 eV, and k-points that span 60 Å or more. In its fixed potential we took the bands and their slopes at 1239 k-points in r²SCAN, on a mesh that is 3 times as fine near the Fermi level. Our own script then continued each level linearly across its cell of that mesh, found the chemical potential at 300 K, and averaged the number of open channels over the electrons' energies. The bulk's values are calculated likewise, along the same direction. The nominal thickness is that of a layer that holds the conductor's atoms at the bulk's mean volume for an atom. The excess energy is at 0 K, over as much of the bulk crystal as its atoms make. 1 fΩ m² is 10⁻¹⁵ Ω m², and one quantum is 77.5 µS.", "structure_found_by": "It's a flat cut through the crystal. It keeps r²SCAN's bulk lattice along its plane, in the shortest repeat. PBEsol relaxed all its atoms, both as cut and from a shaken start with no symmetry. The shaken one ended no lower, to within 5 meV, so r²SCAN then relaxed the other. Longer repeats and other packings weren't searched, so it needn't be the lowest form, and a real film might reconstruct or break up. r²SCAN's relaxation has 0.1 eV of smearing, and k-points that span 40 Å or more. With those it also tried a start with parallel moments and one with mixed signs. The cell is 0.405 eV lower with moments, so it was relaxed again with them, and the other methods start from those. Each method's final run also started from larger moments, whose state is taken, with no further relaxation, if it's over 3 meV lower. Another magnetic order may be lower still.", "tests": "Our sums gave free electrons' exact conductance within 1% in one, two and three dimensions, but they can miscount at a node or a small gap, usually upwards, unless the mesh there is very fine. Several metals' bulk conductances are within about 1% of those that a second code, our DFT code, gave by another method, and CoSi's and CuAl2's within 3%. A finer mesh moved most tested bulks' by at most about 1%. In seven films, of Cu, Ru, Mo, NiAl, MoP, CoSi and NbAs, a cutoff of 600 eV, 5 Å more vacuum, denser k-points or a finer mesh for the bands moved r²SCAN's conductance by at most 1.1%, its excess energy by 0.4% and its work function by 0.03 eV (0.7%). ", "lab_check": "The conductance hasn't been checked against measurements. The work functions missed our check, on 24 clean faces of ten elements, in films of 1.5 nm or more, against Derry, Kern and Worth's recommended values (as arXiv:1902.07811 quotes them). On average r²SCAN's were 0.28 eV (5.9%) off, PBEsol's 0.20 eV (4.2%) and RPBE's 0.41 eV (8.7%), mostly too low, where our mark was 5%. Their changes between faces were 38 to 43% off, against a mark of 35%, though about 89% had the right sign.", "doubts": ["Some of these results are doubtful; see the notes after them."], "results": {"r²SCAN": {"ballistic_conductance_along": {"[11-20]": {"in_quanta_of_2e2_over_h_per_nm_of_width": 3.24, "per_area_of_the_cross_section_per_fOhm_m2": 0.298, "the_bulk's_per_fOhm_m2": 0.408, "over_the_bulk's": 0.731, "quanta_with_the_chemical_potential_shifted_by_eV": {"-0.2": 2.78, "-0.1": 2.5, "+0.1": 3.73, "+0.2": 4.71}, "percent_in_the_up_spin": 37, "conductivity_over_the_bulk's_if_all_states_had_one_lifetime": 1.06}, "[10-10]": {"in_quanta_of_2e2_over_h_per_nm_of_width": 3.2, "per_area_of_the_cross_section_per_fOhm_m2": 0.294, "the_bulk's_per_fOhm_m2": 0.402, "over_the_bulk's": 0.732, "quanta_with_the_chemical_potential_shifted_by_eV": {"-0.2": 2.98, "-0.1": 2.68, "+0.1": 3.52, "+0.2": 4.8}, "percent_in_the_up_spin": 35, "conductivity_over_the_bulk's_if_all_states_had_one_lifetime": 1.13}}, "density_of_states_at_the_chemical_potential_per_eV_and_atom_of_the_conductor": 0.335, "the_bulk's_density_of_states": 0.635, "work_function_eV": 4.04, "excess_energy_eV_per_atom": 0.385, "excess_energy_per_nominal_surface_J_m2": 2.08, "moments_in_the_atoms'_spheres_muB": {"least": -0.02, "most": 1.39, "sum": 3.04}}, "PBEsol": {"lengths_scaled_by": 0.9987, "ballistic_conductance_along": {"[11-20]": {"in_quanta_of_2e2_over_h_per_nm_of_width": 4.8, "per_area_of_the_cross_section_per_fOhm_m2": 0.442, "the_bulk's_per_fOhm_m2": 0.43, "over_the_bulk's": 1.03, "quanta_with_the_chemical_potential_shifted_by_eV": {"-0.2": 4.92, "-0.1": 5.12, "+0.1": 4.86, "+0.2": 4.58}, "percent_in_the_up_spin": 44, "conductivity_over_the_bulk's_if_all_states_had_one_lifetime": 1.11}, "[10-10]": {"in_quanta_of_2e2_over_h_per_nm_of_width": 4.81, "per_area_of_the_cross_section_per_fOhm_m2": 0.442, "the_bulk's_per_fOhm_m2": 0.424, "over_the_bulk's": 1.04, "quanta_with_the_chemical_potential_shifted_by_eV": {"-0.2": 4.85, "-0.1": 5.11, "+0.1": 5.0, "+0.2": 4.61}, "percent_in_the_up_spin": 44, "conductivity_over_the_bulk's_if_all_states_had_one_lifetime": 1.19}}, "density_of_states_at_the_chemical_potential_per_eV_and_atom_of_the_conductor": 0.674, "the_bulk's_density_of_states": 0.719, "work_function_eV": 4.16, "excess_energy_eV_per_atom": 0.44, "excess_energy_per_nominal_surface_J_m2": 2.39, "moments_in_the_atoms'_spheres_muB": {"least": -0.01, "most": 1.02, "sum": 2.24}}, "RPBE": {"lengths_scaled_by": 1.0118, "ballistic_conductance_along": {"[11-20]": {"in_quanta_of_2e2_over_h_per_nm_of_width": 3.61, "per_area_of_the_cross_section_per_fOhm_m2": 0.328, "the_bulk's_per_fOhm_m2": 0.417, "over_the_bulk's": 0.787, "quanta_with_the_chemical_potential_shifted_by_eV": {"-0.2": 4.3, "-0.1": 3.65, "+0.1": 4.57, "+0.2": 4.72}, "percent_in_the_up_spin": 37, "conductivity_over_the_bulk's_if_all_states_had_one_lifetime": 0.952}, "[10-10]": {"in_quanta_of_2e2_over_h_per_nm_of_width": 3.63, "per_area_of_the_cross_section_per_fOhm_m2": 0.33, "the_bulk's_per_fOhm_m2": 0.41, "over_the_bulk's": 0.804, "quanta_with_the_chemical_potential_shifted_by_eV": {"-0.2": 4.29, "-0.1": 3.8, "+0.1": 4.71, "+0.2": 4.73}, "percent_in_the_up_spin": 39, "conductivity_over_the_bulk's_if_all_states_had_one_lifetime": 1.03}}, "density_of_states_at_the_chemical_potential_per_eV_and_atom_of_the_conductor": 0.511, "the_bulk's_density_of_states": 0.732, "work_function_eV": 3.97, "excess_energy_eV_per_atom": 0.365, "excess_energy_per_nominal_surface_J_m2": 1.93, "moments_in_the_atoms'_spheres_muB": {"least": -0.01, "most": 1.17, "sum": 2.6}}}, "agreement_on_the_conductance_per_area": {"[11-20]": {"range_across_methods_as_percent_of_their_mean": 40, "it_is": "within 3% of the bulk's in at least one method"}, "[10-10]": {"range_across_methods_as_percent_of_their_mean": 42, "it_is": "above the bulk's in some methods, and below it in others"}}, "inside_the_film": {"about": "In r²SCAN.", "layers": 4, "spacings_of_the_top_layers_in_the_bulk_and_here_A": [[2.107, 2.125], [2.107, 2.115], [2.107, 2.125]]}, "structure_in_r²SCAN": {"repeat_A": [[4.5326, 0.0, 0.0], [2.2663, 3.9254, 0.0]], "currents'_directions": {"[11-20]": [1.0, 0.0, 0.0], "[10-10]": [0.866, -0.5, 0.0]}, "atoms_A": [["Si", 3.408, 3.239, 7.44], ["Si", 5.657, 4.612, 7.44], ["V", 1.133, 1.963, 7.521], ["Si", 3.373, 4.559, 9.587], ["Si", 5.693, 3.292, 9.587], ["V", 3.399, 1.963, 9.603], ["Si", 6.795, 5.2, 11.713], ["Si", 2.271, 2.65, 11.713], ["V", 4.533, 3.925, 11.697], ["Si", 3.432, 3.28, 13.86], ["Si", 5.633, 4.571, 13.86], ["V", 1.133, 1.963, 13.779]], "their_moments_muB": [-0.02, -0.02, 1.39, -0.02, -0.02, 0.18, -0.02, -0.02, 0.18, -0.02, -0.02, 1.39]}, "notes_on_the_results": {"doubts": ["It has moments in r²SCAN, unlike the bulk in these runs. r²SCAN tends to overestimate a metal's moments, so they may be too large or spurious."]}, "run_times": ["r²SCAN relaxation of a bulk crystal, in VASP, 2 runs (9 atoms): 75 to 182 s each on 16 vCPUs (AMD EPYC, Intel Xeon).", "r²SCAN bands of a bulk crystal, in VASP (9 atoms): 498 s on 32 vCPUs (AMD EPYC).", "PBEsol relaxation of a bulk crystal, in VASP, 2 runs (9 atoms): 41 to 96 s each on 16 vCPUs (AMD EPYC).", "PBEsol bands of a bulk crystal, in VASP (9 atoms): 171 s on 32 vCPUs (AMD EPYC).", "RPBE relaxation of a bulk crystal, in VASP, 2 runs (9 atoms): 20 to 122 s each on 16 vCPUs (AMD EPYC, Intel Xeon).", "RPBE bands of a bulk crystal, in VASP (9 atoms): 220 s on 32 vCPUs (AMD EPYC).", "PBEsol relaxation of a film, in VASP, 2 runs (12 atoms): 202 to 337 s each on 16 vCPUs (AMD EPYC).", "r²SCAN relaxation of a film, in VASP, 2 runs (12 atoms): 318 to 1,548 s each on 16 vCPUs (AMD EPYC).", "r²SCAN single point of a film, in VASP, 3 runs (12 atoms): 479 to 663 s each on 16 vCPUs (AMD EPYC, Intel Xeon).", "r²SCAN bands of a film, in VASP (12 atoms): 24,590 s on 16 vCPUs (AMD EPYC).", "r²SCAN single point of a bulk crystal, in VASP (9 atoms): 181 s on 16 vCPUs (AMD EPYC).", "PBEsol bands of a film, in VASP (12 atoms): 6,457 s on 16 vCPUs (AMD EPYC).", "PBEsol single point of a film, in VASP (12 atoms): 282 s on 16 vCPUs (Intel Xeon).", "PBEsol single point of a bulk crystal, in VASP (9 atoms): 67 s on 16 vCPUs (AMD EPYC).", "RPBE bands of a film, in VASP (12 atoms): 4,413 s on 16 vCPUs (AMD EPYC).", "RPBE single point of a film, in VASP (12 atoms): 384 s on 16 vCPUs (AMD EPYC).", "RPBE single point of a bulk crystal, in VASP (9 atoms): 120 s on 16 vCPUs (Intel Xeon)."]}